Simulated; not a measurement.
{"formula": "MnRhCuSn", "space_group": "F-43m", "property": "relaxed structure and formation energy", "method": {"name": "r²SCAN", "program": "dft", "known_error": "On magnetic metals in our tests, it missed measured formation enthalpies by 0.08 eV per atom and volumes by 2% on average. Its competing phases and elements may have used any of our builds. Put on one zero, their energies agreed within 0.13 meV per atom in nine of ten, but about one magnetic run in fifty ended in another state."}, "notes": ["A learned potential took the relaxation's first steps, and DFT finished it. No distortion of lower symmetry was looked for, except any that an order of spins or orbitals brings, so the crystal may be unstable against one.", "The values with spin–orbit coupling rest on a further run, with no atom moved and the spins started along c. All the others leave it out.", "The hull is built from a list of measured and predicted phases of these elements, in the same method. Most of those were relaxed by a learned potential and then loosely by DFT, which in a few left the potential's cell as it was.", "In our tests the cohesive energies of 22 transition metals missed by 0.4 eV per atom on average, and a compound carries its elements' errors in proportion.", "The states at the Fermi level are averaged over about 0.1 eV.", "Our list of phases has no other structure of this formula, so none was compared.", "r²SCAN puts grey tin, the reference for Sn, about 0.1 eV per atom too far below white tin, the metal (against the real difference in Mehl et al., arXiv:2010.07168). So a metal's formation energy can be about 0.1 eV too high for each Sn atom, as our fit to measured intermetallics also finds, with a wide scatter. That changes its energy above the hull only where elemental Sn is a competing phase.", "r²SCAN can give a metal moments that are too large, or that the real one lacks, and can choose the wrong order."], "structure": {"cell": {"a": 6.23}, "sites": [["Mn", "4a", 0, 0, 0], ["Rh", "4c", 0.25, 0.25, 0.25], ["Cu", "4d", 0.75, 0.75, 0.75], ["Sn", "4b", 0.5, 0.5, 0.5]], "relaxed_in": "r²SCAN", "before_relaxation": {"source": "a calculated one from the Open Quantum Materials Database", "space_group": "F-43m", "cell": {"a": 6.25}, "sites": [["Mn", "4a", 0, 0, 0], ["Rh", "4c", 0.25, 0.25, 0.25], ["Cu", "4d", 0.75, 0.75, 0.75], ["Sn", "4b", 0.5, 0.5, 0.5]]}}, "values": {"formation_energy_eV_per_atom": -0.269, "energy_above_hull_meV_per_atom": 63, "cohesive_energy_eV_per_atom": 4.23, "band_gap_eV": 0.0, "states_at_fermi_level_per_eV_per_atom": 0.43, "unenhanced_sommerfeld_coefficient_mJ_per_K2_per_mol_of_atoms": 1.02, "density_g_per_cm3": 9.34, "volume_Å3_per_atom": 15.12, "magnetic_order": "ferromagnetic", "kind_of_order_is_decided_in_this_method": true, "net_moment_μB_per_formula_unit": 4.15, "formation_energy_with_spin_orbit_eV_per_atom": -0.266, "band_gap_with_spin_orbit_eV": 0.0, "states_at_fermi_level_with_spin_orbit_per_eV_per_atom": 0.44, "dimensions_of_bonding": 3, "is_polar": false, "nearest_neighbours_Å": {"Mn–Cu": 2.7, "Mn–Rh": 2.7, "Rh–Sn": 2.7}, "neighbours": {"Mn": "4 Rh at 2.70 Å, 4 Cu at 2.70 Å and 6 Sn at 3.12 Å", "Rh": "4 Mn at 2.70 Å, 4 Sn at 2.70 Å and 6 Cu at 3.12 Å", "Cu": "4 Mn at 2.70 Å, 4 Sn at 2.70 Å and 6 Rh at 3.12 Å", "Sn": "4 Rh at 2.70 Å, 4 Cu at 2.70 Å and 6 Mn at 3.12 Å"}, "lowest_mixture_of_other_formulas": [{"formula": "Rh2MnSn", "space_group": "Fm-3m", "share_of_atoms": 0.5, "formation_energy_eV_per_atom": -0.597, "structure_is_from": "the Materials Project"}, {"formula": "MnCuSn", "space_group": "F-43m", "share_of_atoms": 0.375, "formation_energy_eV_per_atom": -0.088, "structure_is_from": "our own calculations"}, {"formula": "Cu", "share_of_atoms": 0.125}], "energy_above_that_mixture_meV_per_atom": 63}, "notes_on_the_results": {"notes": ["The formation energy is relative to antiferromagnetic δ-Mn (lower in r²SCAN than its usual form), fcc Rh, fcc Cu and grey Sn."]}, "run_times": {"relaxation_and_ground_state": ["The learned potential PET-OMat, first guess at the structure, which DFT may not use (4 atoms): 8 s on 4 vCPUs (AMD EPYC).", "r²SCAN single point, 6 runs (spin-polarised): from 7 s (4 atoms, 6×6×6 k-mesh) to 44 s (16 atoms, 128 k-points, light settings) on 4 vCPUs (Intel Xeon), summing to 2.4 min.", "r²SCAN single point (8 atoms, 2,048 k-points, spin-polarised): 19 s on 16 vCPUs (Intel Xeon).", "r²SCAN relaxation (4 atoms, 9×9×9 k-mesh, spin-polarised, 5 steps): 24 s on 4 vCPUs (Intel Xeon).", "r²SCAN relaxation, 3 runs (spin-polarised): from 9 s (8 atoms, 338 k-points, 6 steps) to 11 s (4 atoms, 16×16×16 k-mesh, 4 steps) on 16 vCPUs (AMD EPYC), summing to 31 s.", "r²SCAN single point with band energies (4 atoms, 16×16×16 k-mesh, bands at 132 k-points, spin-polarised): 35 s on 4 vCPUs (Intel Xeon).", "r²SCAN single point with density of states (4 atoms, 13×13×13 k-mesh, spin-polarised): 21 s on 4 vCPUs (Intel Xeon).", "r²SCAN+SOC single point with density of states (4 atoms, 13×13×13 k-mesh): 24 s on 16 vCPUs (AMD EPYC).", "Together these used 35 vCPU-minutes."]}}